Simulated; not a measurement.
{"formula": "Tl2PbIn2Br6", "space_group": "C2/m", "property": "refractive index and optical absorption", "method": {"name": "r²SCAN+rVV10 by independent particles, moved to HSE06's gap, without excitons, local fields, phonons or spin–orbit coupling", "program": "dft", "known_error": "In our tests on 54 crystals with direct gaps over 1.2 eV, it missed the refractive index measured below the gap by 3% on average, while Abbe numbers were about a quarter too high, and absorption near the edge was often only half the measured."}, "notes": ["If p, d or f levels of Tl and Pb form a band edge, spin–orbit coupling mixes them, which can shrink the spread between polarisations.", "The onsets share the error of HSE06's gap. In our tests on ten halides of Tl or Pb, HSE06 without spin–orbit coupling missed the measured gap by 0.3 eV on average, either way.", "In our tests on five halides of Tl or Pb, HSE06's gap with the coupling was 0.4 to 1.0 eV narrower than the measured one.", "The remaining notes are on the crystal's structure and ground state.", "Without spin–orbit coupling, the gap in r²SCAN+rVV10 of a halide of Tl or Pb is typically about 10% too narrow.", "With spin–orbit coupling a gap in r²SCAN+rVV10 is usually too narrow, so it needn't be nearer the real one than the gap without."], "caution": "Some of these results are doubtful; see the notes after them.", "structure": {"cell": {"a": 8.464, "b": 12.74, "c": 7.811, "beta": 105.07}, "sites": [["Tl", "4g", 0, 0.3555, 0], ["Pb", "2a", 0, 0, 0], ["In", "4h", 0, 0.1874, 0.5], ["Br", "4i", 0.1969, 0, 0.7214], ["Br", "8j", 0.2172, 0.1661, 0.2159]], "relaxed_in": "r²SCAN+rVV10", "starting_structure": "a calculated one from the Alexandria database"}, "values": {"refractive_index_at_long_wavelengths": 2.25, "electronic_permittivity": 5.05, "refractive_index_at_589_nm": 2.43, "refractive_index_at_589_nm_by_polarisation": {"at 24° from c": 2.4, "along b": 2.4, "at 39° from a": 2.49}, "birefringence_at_long_wavelengths": 0.06, "birefringence_at_589_nm": 0.094, "abbe_number": null, "onset_of_direct_absorption_at_1_per_μm_eV": 2.59, "onset_above_band_gap_eV": 0.09, "onset_of_direct_absorption_at_10_per_μm_eV": 3.29, "direct_absorption_at_589_nm_per_μm": 0, "efficiency_of_an_ideal_solar_cell_0.5_μm_thick_by_direct_absorption_percent": 10.5}, "ground_state": {"method": "r²SCAN+rVV10", "program": "dft", "energy_above_hull_meV_per_atom": 63, "magnetic_order": "none"}, "notes_on_the_results": {"notes": ["Every transition is moved up by 0.40 eV, which makes the least direct gap 2.49 eV, as in HSE06. That is also its band gap.", "The transition across r²SCAN+rVV10's least direct gap, at Γ, is allowed: its Kane energy 2|p|²/m is 1.39 eV, as a mean over polarisations.", "Some polarisation reaches 1 per μm at 2.52 eV, and at 2.78 eV all of them do, a spread of 0.26 eV. The first polarisation lies nearly perpendicular to the ab plane and the last along b, 90° apart.", "Up to 9 eV, the mean ε₂, smoothed by 0.1 eV, has peaks of 4.1 at 3.7 eV and 9.3 at 5.3 eV.", "The mean index rises by 0.2177 from 656 to 486 nm, for an Abbe number of 6.6, which doesn't count, since the crystal absorbs at or near those wavelengths.", "Sunlight (AM1.5G) offers 6.3 mA/cm² above the band gap of 2.49 eV, of which a film 500 nm thick on a mirror, with no reflection at its front, absorbs 5.2. With only the radiative loss of a perfect absorber with that gap, a film's efficiency would be 10.5%.", "Spin–orbit coupling, which is left out, narrows the least direct gap by 0.21 eV, and may move the onsets by as much."]}, "run_times": {"this_property": ["HSE06 single point with band energies (11 atoms, 3×3×3 k-mesh, bands at 5 k-points): 29 s on 16 vCPUs (Intel Xeon).", "r²SCAN+rVV10 single point with independent-particle optics (11 atoms, 45 k-points, 123 bands, k·p interpolation between the k-points): 96 s on 4 vCPUs (Intel Xeon).", "r²SCAN+rVV10 single point with independent-particle optics (11 atoms, 45 k-points, 1 k-point for the optics, 24 empty bands): 41 s on 4 vCPUs (Intel Xeon).", "Together these used 17 vCPU-minutes."]}}